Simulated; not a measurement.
{"formula": "SrF2", "space_group": "Fm-3m", "property": "the optical frequencies, with the atoms that move in each", "method": {"name": "lattice dynamics at Γ, starting from the crystal as relaxed in vdW-DF2", "program": "VASP 6.6.1", "run_in": "vdW-DF2", "as_run": ["VASP calculated the vibrations at Γ from displacements in vdW-DF2, for the relaxed crystal."], "in_general": "The harmonic frequencies at the zone centre of the primitive cell are calculated in the ground state's own method and magnetic order, for a metal or an insulator. They leave out the longitudinal shift, anharmonicity and the rest of the zone, so they can't show that a crystal is stable. Against 15 or more crystals' measurements, r²SCAN's and HSE06's highest frequency was typically 2 or 3% off, more if soft. Our DFT code gives the force constants, or VASP the forces on displaced atoms, from which our own scripts take them. The scripts impose the crystal's symmetry and the acoustic sum rule, and find the modes."}, "notes": ["VASP calculated the vibrations at Γ from displacements in vdW-DF2, for the relaxed crystal."], "values": {"lowest_optical_vibration_at_Γ_in_cm⁻¹": 210, "highest_vibration_at_Γ_without_the_longitudinal_shift_in_cm⁻¹": 278}, "structure": {"cell": {"a": 5.911}, "sites": [["Sr", "4a", 0, 0, 0], ["F", "8c", 0.25, 0.25, 0.25]], "relaxed_in": "vdW-DF2", "starting_structure": "a measured one from the Crystallography Open Database"}, "notes_on_the_results": {"notes": ["Optical vibrations at Γ in cm⁻¹, each with the element that has the largest share of its kinetic energy: 210 (×3, 70% F), 278 (×3, 100% F). In a polar crystal these are the transverse frequencies.", "Each element's frequency in cm⁻¹, if one of its atoms moved in every primitive cell, all in step, with the other atoms held, as a root mean square over sites and directions: Sr 115 and F 233. The root mean square of all the frequencies at Γ, with the three acoustic ones as zero, is 201 cm⁻¹."]}, "run_times": {"this_calculation": ["VASP, vdW-DF2 forces in one displaced cell for Γ phonons, 2 runs (3 atoms, 6×6×6 k-mesh): 35 to 37 s each on 16 vCPUs (AMD EPYC)."]}}